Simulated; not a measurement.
{"formula": "PdSb2O6", "space_group": "P321", "property": "orbital make-up of the electronic states", "method": {"name": "r²SCAN, with Löwdin's projections of the states", "program": "our DFT code", "known_error": "In our tests on 61 crystals, our DFT code and VASP agreed within 0.05 eV on a centre and 1 point on a share nine times in ten, but another choice of orbitals often changes a share by 10 to 60% of itself, and typically moves a centre by 0.1 eV, or by 0.3 for an early metal's d and 0.7 for a metal's p."}, "notes": ["Our DFT code projects the states on free atoms' orbitals, made orthogonal by Löwdin's method, and our own script averages over energy, so counts and shares are approximate.", "A shell's centre is the mean energy of the middle 80% of its filled states, over all its element's atoms, and its marks are the means around their 10% and 90% points. Its count includes its share of the bonds, so a formally empty shell has one too.", "What a shell has below the lowest energy that is counted, as in the 2s bands of N, O and F, is left out, so its count can be short.", "Energies are from the Fermi level, and states are counted down to −12 eV, or −17 for Sb 5s. A shell may have gaps between its marks, so its centre is a mean and needn't be a level. Weight in a distant band can pull a mark far out, and the centre too.", "Densities of states are of both spins, and are converged to about 5%, except beside narrow peaks and in dips. Those at the Fermi level are averaged over about 0.1 eV, so beside a steep edge they take in its tail.", "The rest of the states lies in shells that aren't named, such as most elements' outer s, or in no orbital, as between the atoms. Most metals' empty p shells aren't projected on, so their neighbours' counts and shares take in part of that weight.", "These states are calculated without spin–orbit coupling, which would split Sb 5p.", "The remaining notes are on the crystal's structure and ground state.", "Without a U, r²SCAN can turn an insulating oxide or halide with moments into a metal.", "r²SCAN can give a metal moments that are too large, or that the real one lacks, and can choose the wrong order."], "caution": "The crystal's structure or ground state is in some doubt; see the notes after the results.", "values": {"filled_shells": {"Pd 4d": {"electrons_per_atom": 8.4, "centre_eV": -2.73, "lower_mark_eV": -6.0, "upper_mark_eV": -0.7}, "Sb 5s": {"electrons_per_atom": 0.7, "centre_eV": -9.9, "lower_mark_eV": -11.6, "upper_mark_eV": -4.8}, "Sb 5p": {"electrons_per_atom": 1.1, "centre_eV": -6.71, "lower_mark_eV": -8.9, "upper_mark_eV": -4.0}, "O 2p": {"electrons_per_atom": 5.0, "centre_eV": -4.36, "lower_mark_eV": -7.9, "upper_mark_eV": -1.8}}, "states_at_the_fermi_level_per_eV_per_atom": null, "mean_states_per_eV_per_atom_in_ranges_from_the_fermi_level": {"−1.5 to 0 eV": 0.34, "−0.3 to 0 eV": 0.61, "0 to 0.3 eV": 0.032, "0 to 1.5 eV": 0.068}, "shares_at_the_fermi_level_percent": {"O 2p": 47, "Pd 4d": 43, "Sb 5s": 2, "Sb 5p": 1, "the rest": 6}, "states_at_the_fermi_level_per_eV_per_atom_of_its_element": null}, "structure": {"cell": {"a": 8.947, "c": 4.506}, "sites": [["Pd", "1a", 0, 0, 0], ["Pd", "2d", "1/3", "2/3", 0.4995], ["Sb", "3e", 0.3487, 0, 0], ["Sb", "3f", 0.6826, 0, 0.5], ["O", "6g", 0.0957, 0.5595, 0.251], ["O", "6g", 0.11, 0.238, 0.2461], ["O", "6g", 0.2135, 0.4288, 0.7489]], "relaxed_in": "r²SCAN", "starting_structure": "a calculated one from the Alexandria database"}, "ground_state": {"method": "r²SCAN", "program": "our DFT code", "energy_above_hull_meV_per_atom": 90, "magnetic_order": "antiferromagnetic", "kind_of_order_is_decided_in_this_method": false}, "notes_on_the_results": {"notes": ["No value is given for the states at the Fermi level, since the states vary too steeply with energy there for an average to describe them.", "Within 1.5 eV of the Fermi level the density of states, per eV and atom and averaged over about 0.1 eV, is highest (0.77) at −1.45 eV. Unaveraged, it is under 0.002, as in a gap or a very light band, from about −1.02 to −0.62 eV.", "The remaining notes are on the crystal's structure and ground state.", "The crystal lies 90 meV per atom above another structure of this formula, one built by analogy with a form of NiSb₂O₆, in space group P4_2/mnm.", "The magnetic order is undecided, since the lowest states are too close to rank with confidence."]}, "run_times": {"this_property": ["Our DFT code, r²SCAN single point with density of states (54 atoms, 96 k-points, 600-point k-mesh for the density of states, spin-polarised): 21 min on 16 vCPUs (Intel Xeon)."]}}